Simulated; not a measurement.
{"material": "amorphous Mg₂Nb₂O₇ on GaN", "family": "amorphous insulators on GaN and silicon carbide", "design": {"channel": "GaN", "host": "Mg", "guest": "Nb", "share": 0.5, "nitrogen": 0}, "what": "one periodic stack of amorphous Mg₂Nb₂O₇ and GaN(0001), with two interfaces", "formula": "Ga120Mg20Nb20H18N120O79", "method": "Quenched from the melt with the learned potential PET-MAD, and partly relaxed in r²SCAN with the channel's inner planes held. The barriers use this stack's line-up, HSE06 edges for the channel, and dielectric-dependent PBE0 edges for the vibrating glass. The channel is two mirrored halves, whose backs are capped with hydrogen and face each other across a gap.", "check_against_measurements": {"summary": "Barriers for holes were compared with 18 photoemission values from three groups, mostly of simple oxides on GaN. A change of insulator within one group's values was 0.63 eV off, against 1.03 eV for predicting no change, but among the metal oxides alone it was hardly better than predicting no change. Barriers for electrons failed the same check (1.6 eV off, no better than no change), and oxynitrides, the interface's own dipole and the other properties are unchecked.", "properties": {"barrier for holes": {"bar": "missed, with an error in a change of 0.63 eV, where 0.5 was allowed and predicting no change gives 1.03", "least_change_taken_as_resolved": "0.65 eV"}}, "failed": {"barrier for electrons": "an error in a change of 1.63 eV, against a bar of 0.50 and 1.60 for predicting no change"}}, "known_limit": "Against 12 measured cases on GaN and SiC, ten of this method's conduction edges were within about 0.8 eV, as often high as low. MgO's was about 3 eV too low, and that of an oxide of Al and Ti 1.5 eV too high. So a change in the barrier for electrons between insulators was no better than predicting none.", "caveats": ["By our own rule, a cell is partly crystallised if its cations' strongest Bragg peak is over half a perfect crystal's. Glassy ones have 0.15 to 0.4 of it, and some lie between.", "The hybrid's gaps of these glasses can miss those of real films by about 2 eV either way. Silica's is 9.9 eV against a measured 8.9 (Afanas'ev and Stesmans, 2000), and MgO's barriers on GaN are 2.3 eV for holes and 0.1 for electrons, against a measured 1.2 and 2.8 (Supardan and colleagues, 2019)."], "against_photoemission": "This very pair wasn't compared. In the check's MgO on GaN, the insulator's conduction edge over the channel's valence edge is 2.91 eV below one group's measured value, and the barrier for holes is 1.12 eV above one group's measured value. This design may miss by another amount.", "quench_ps": 14.1, "partly_crystallised": false, "strongest_bragg_peak_of_the_cations": 0.306, "barriers_ev": {"electrons": 1.383, "holes": 1.143}, "r2scan_gap_at_one_k_point_ev": 2.429, "largest_force_left_ev_angstrom": 0.101, "structure_from_learned_potential": {"lattice_angstrom": [[9.567, 5.524, 0.0], [-9.567, 5.524, 0.0], [0.0, 0.0, 46.309]], "sites_fractional": [["Ga", 0.9967, 0.4978, 0.606], ["Ga", 0.165, 0.8315, 0.6055], ["Ga", 0.9964, 0.9991, 0.6074], ["Ga", 0.16, 0.3278, 0.6038], ["Ga", 0.3324, 0.669, 0.6034], ["Ga", 0.332, 0.1651, 0.6038], ["Ga", 0.5013, 0.4992, 0.6031], ["Ga", 0.667, 0.8321, 0.6073], ["Ga", 0.4979, 0.9953, 0.6079], ["Ga", 0.6679, 0.3324, 0.6072], ["Ga", 0.8304, 0.6642, 0.6052], ["Ga", 0.8295, 0.1637, 0.6086], ["N", 0.163, 0.6637, 0.5918], ["N", 0.3337, 0.9975, 0.5922], ["N", 0.1631, 0.1631, 0.5918], ["N", 0.3302, 0.4975, 0.592], ["N", 0.5007, 0.8327, 0.5919], ["N", 0.501, 0.3317, 0.5918], ["N", 0.6651, 0.6665, 0.5911], ["N", 0.8327, 0.0014, 0.5925], ["N", 0.6632, 0.1629, 0.5936], ["N", 0.8321, 0.4992, 0.5917], ["N", 0.9992, 0.8333, 0.5928], ["N", 0.9945, 0.3293, 0.5922], ["Ga", 0.1655, 0.6659, 0.5496], ["Ga", 0.3342, 0.9992, 0.5499], ["Ga", 0.1654, 0.1654, 0.5496], ["Ga", 0.3329, 0.4996, 0.5494], ["Ga", 0.5014, 0.8342, 0.5499], ["Ga", 0.501, 0.333, 0.5496], ["Ga", 0.6671, 0.6678, 0.5494], ["Ga", 0.8334, 0.0008, 0.5505], ["Ga", 0.6664, 0.1659, 0.5508], ["Ga", 0.833, 0.4999, 0.5499], ["Ga", 0.9999, 0.8338, 0.5503], ["Ga", 0.9981, 0.3322, 0.55], ["N", 0.0, 0.5, 0.536], ["N", 0.1667, 0.8333, 0.536], ["N", 0.0, 0.0, 0.536], ["N", 0.1667, 0.3333, 0.536], ["N", 0.3333, 0.6667, 0.536], ["N", 0.3333, 0.1667, 0.536], ["N", 0.5, 0.5, 0.536], ["N", 0.6667, 0.8333, 0.536], ["N", 0.5, 0.0, 0.536], ["N", 0.6667, 0.3333, 0.536], ["N", 0.8333, 0.6667, 0.536], ["N", 0.8333, 0.1667, 0.536], ["Ga", 0.0, 0.5, 0.4937], ["Ga", 0.1667, 0.8333, 0.4937], ["Ga", 0.0, 0.0, 0.4937], ["Ga", 0.1667, 0.3333, 0.4937], ["Ga", 0.3333, 0.6667, 0.4937], ["Ga", 0.3333, 0.1667, 0.4937], ["Ga", 0.5, 0.5, 0.4937], ["Ga", 0.6667, 0.8333, 0.4937], ["Ga", 0.5, 0.0, 0.4937], ["Ga", 0.6667, 0.3333, 0.4937], ["Ga", 0.8333, 0.6667, 0.4937], ["Ga", 0.8333, 0.1667, 0.4937], ["N", 0.1667, 0.6667, 0.4799], ["N", 0.3333, 1.0, 0.4799], ["N", 0.1667, 0.1667, 0.4799], ["N", 0.3333, 0.5, 0.4799], ["N", 0.5, 0.8333, 0.4799], ["N", 0.5, 0.3333, 0.4799], ["N", 0.6667, 0.6667, 0.4799], ["N", 0.8333, 1.0, 0.4799], ["N", 0.6667, 0.1667, 0.4799], ["N", 0.8333, 0.5, 0.4799], ["N", 0.0, 0.8333, 0.4799], ["N", 1.0, 0.3333, 0.4799], ["Ga", 0.1667, 0.6667, 0.4376], ["Ga", 0.3333, 1.0, 0.4376], ["Ga", 0.1667, 0.1667, 0.4376], ["Ga", 0.3333, 0.5, 0.4376], ["Ga", 0.5, 0.8333, 0.4376], ["Ga", 0.5, 0.3333, 0.4376], ["Ga", 0.6667, 0.6667, 0.4376], ["Ga", 0.8333, 1.0, 0.4376], ["Ga", 0.6667, 0.1667, 0.4376], ["Ga", 0.8333, 0.5, 0.4376], ["Ga", 0.0, 0.8333, 0.4376], ["Ga", 1.0, 0.3333, 0.4376], ["N", 0.0, 0.5, 0.4238], ["N", 0.1667, 0.8333, 0.4238], ["N", 0.0, 0.0, 0.4238], ["N", 0.1667, 0.3333, 0.4238], ["N", 0.3333, 0.6667, 0.4238], ["N", 0.3333, 0.1667, 0.4238], ["N", 0.5, 0.5, 0.4238], ["N", 0.6667, 0.8333, 0.4238], ["N", 0.5, 0.0, 0.4238], ["N", 0.6667, 0.3333, 0.4238], ["N", 0.8333, 0.6667, 0.4238], ["N", 0.8333, 0.1667, 0.4238], ["Ga", 0.0, 0.5, 0.3815], ["Ga", 0.1667, 0.8333, 0.3815], ["Ga", 0.0, 0.0, 0.3815], ["Ga", 0.1667, 0.3333, 0.3815], ["Ga", 0.3333, 0.6667, 0.3815], ["Ga", 0.3333, 0.1667, 0.3815], ["Ga", 0.5, 0.5, 0.3815], ["Ga", 0.6667, 0.8333, 0.3815], ["Ga", 0.5, 0.0, 0.3815], ["Ga", 0.6667, 0.3333, 0.3815], ["Ga", 0.8333, 0.6667, 0.3815], ["Ga", 0.8333, 0.1667, 0.3815], ["N", 0.1667, 0.6667, 0.3677], ["N", 0.3333, 1.0, 0.3677], ["N", 0.1667, 0.1667, 0.3677], ["N", 0.3333, 0.5, 0.3677], ["N", 0.5, 0.8333, 0.3677], ["N", 0.5, 0.3333, 0.3677], ["N", 0.6667, 0.6667, 0.3677], ["N", 0.8333, 1.0, 0.3677], ["N", 0.6667, 0.1667, 0.3677], ["N", 0.8333, 0.5, 0.3677], ["N", 0.0, 0.8333, 0.3677], ["N", 1.0, 0.3333, 0.3677], ["H", 0.3333, 1.0, 0.3457], ["H", 0.1667, 0.1667, 0.3457], ["H", 0.3333, 0.5, 0.3457], ["H", 0.5, 0.8333, 0.3457], ["H", 0.6667, 0.6667, 0.3457], ["H", 0.6667, 0.1667, 0.3457], ["H", 0.8333, 0.5, 0.3457], ["H", 0.0, 0.8333, 0.3457], ["H", 1.0, 0.3333, 0.3457], ["Ga", 0.01, 0.5032, 0.9984], ["Ga", 0.173, 0.8443, 0.9957], ["Ga", 0.0002, 1.0, 0.0019], ["Ga", 0.1729, 0.3326, 0.9999], ["Ga", 0.3374, 0.6663, 0.9995], ["Ga", 0.3397, 0.1713, 0.0038], ["Ga", 0.5068, 0.499, 0.9999], ["Ga", 0.669, 0.8337, 0.0007], ["Ga", 0.5031, 0.9989, 0.0001], ["Ga", 0.6736, 0.3379, 0.0005], ["Ga", 0.8377, 0.669, 0.0007], ["Ga", 0.8369, 0.1672, 0.0003], ["N", 0.1726, 0.6752, 0.0116], ["N", 0.3379, 0.0015, 0.0133], ["N", 0.1674, 0.165, 0.0147], ["N", 0.3387, 0.4998, 0.0135], ["N", 0.5021, 0.8325, 0.0141], ["N", 0.5099, 0.3377, 0.0155], ["N", 0.6708, 0.6681, 0.0142], ["N", 0.8335, 0.0005, 0.0148], ["N", 0.6692, 0.1683, 0.0131], ["N", 0.843, 0.5041, 0.0133], ["N", 0.0058, 0.8348, 0.0131], ["N", 0.005, 0.3342, 0.0134], ["Ga", 0.1674, 0.6684, 0.0548], ["Ga", 0.3333, 0.9988, 0.0559], ["Ga", 0.1662, 0.1669, 0.0567], ["Ga", 0.3342, 0.5001, 0.0558], ["Ga", 0.5001, 0.8328, 0.0561], ["Ga", 0.5021, 0.3349, 0.057], ["Ga", 0.667, 0.6668, 0.0562], ["Ga", 0.833, 0.0001, 0.0565], ["Ga", 0.6668, 0.1668, 0.0558], ["Ga", 0.8351, 0.5007, 0.0558], ["Ga", 0.0016, 0.8332, 0.0558], ["Ga", 0.0008, 0.3337, 0.0557], ["N", 0.0, 0.5, 0.0699], ["N", 0.1667, 0.8333, 0.0699], ["N", 0.0, 0.0, 0.0699], ["N", 0.1667, 0.3333, 0.0699], ["N", 0.3333, 0.6667, 0.0699], ["N", 0.3333, 0.1667, 0.0699], ["N", 0.5, 0.5, 0.0699], ["N", 0.6667, 0.8333, 0.0699], ["N", 0.5, 0.0, 0.0699], ["N", 0.6667, 0.3333, 0.0699], ["N", 0.8333, 0.6667, 0.0699], ["N", 0.8333, 0.1667, 0.0699], ["Ga", 0.0, 0.5, 0.1122], ["Ga", 0.1667, 0.8333, 0.1122], ["Ga", 0.0, 0.0, 0.1122], ["Ga", 0.1667, 0.3333, 0.1122], ["Ga", 0.3333, 0.6667, 0.1122], ["Ga", 0.3333, 0.1667, 0.1122], ["Ga", 0.5, 0.5, 0.1122], ["Ga", 0.6667, 0.8333, 0.1122], ["Ga", 0.5, 0.0, 0.1122], ["Ga", 0.6667, 0.3333, 0.1122], ["Ga", 0.8333, 0.6667, 0.1122], ["Ga", 0.8333, 0.1667, 0.1122], ["N", 0.1667, 0.6667, 0.126], ["N", 0.3333, 1.0, 0.126], ["N", 0.1667, 0.1667, 0.126], ["N", 0.3333, 0.5, 0.126], ["N", 0.5, 0.8333, 0.126], ["N", 0.5, 0.3333, 0.126], ["N", 0.6667, 0.6667, 0.126], ["N", 0.8333, 1.0, 0.126], ["N", 0.6667, 0.1667, 0.126], ["N", 0.8333, 0.5, 0.126], ["N", 0.0, 0.8333, 0.126], ["N", 1.0, 0.3333, 0.126], ["Ga", 0.1667, 0.6667, 0.1683], ["Ga", 0.3333, 1.0, 0.1683], ["Ga", 0.1667, 0.1667, 0.1683], ["Ga", 0.3333, 0.5, 0.1683], ["Ga", 0.5, 0.8333, 0.1683], ["Ga", 0.5, 0.3333, 0.1683], ["Ga", 0.6667, 0.6667, 0.1683], ["Ga", 0.8333, 1.0, 0.1683], ["Ga", 0.6667, 0.1667, 0.1683], ["Ga", 0.8333, 0.5, 0.1683], ["Ga", 0.0, 0.8333, 0.1683], ["Ga", 1.0, 0.3333, 0.1683], ["N", 0.0, 0.5, 0.1821], ["N", 0.1667, 0.8333, 0.1821], ["N", 0.0, 0.0, 0.1821], ["N", 0.1667, 0.3333, 0.1821], ["N", 0.3333, 0.6667, 0.1821], ["N", 0.3333, 0.1667, 0.1821], ["N", 0.5, 0.5, 0.1821], ["N", 0.6667, 0.8333, 0.1821], ["N", 0.5, 0.0, 0.1821], ["N", 0.6667, 0.3333, 0.1821], ["N", 0.8333, 0.6667, 0.1821], ["N", 0.8333, 0.1667, 0.1821], ["Ga", 0.0, 0.5, 0.2243], ["Ga", 0.1667, 0.8333, 0.2243], ["Ga", 0.0, 0.0, 0.2243], ["Ga", 0.1667, 0.3333, 0.2243], ["Ga", 0.3333, 0.6667, 0.2243], ["Ga", 0.3333, 0.1667, 0.2243], ["Ga", 0.5, 0.5, 0.2243], ["Ga", 0.6667, 0.8333, 0.2243], ["Ga", 0.5, 0.0, 0.2243], ["Ga", 0.6667, 0.3333, 0.2243], ["Ga", 0.8333, 0.6667, 0.2243], ["Ga", 0.8333, 0.1667, 0.2243], ["N", 0.1667, 0.6667, 0.2382], ["N", 0.3333, 1.0, 0.2382], ["N", 0.1667, 0.1667, 0.2382], ["N", 0.3333, 0.5, 0.2382], ["N", 0.5, 0.8333, 0.2382], ["N", 0.5, 0.3333, 0.2382], ["N", 0.6667, 0.6667, 0.2382], ["N", 0.8333, 1.0, 0.2382], ["N", 0.6667, 0.1667, 0.2382], ["N", 0.8333, 0.5, 0.2382], ["N", 0.0, 0.8333, 0.2382], ["N", 1.0, 0.3333, 0.2382], ["H", 0.3333, 1.0, 0.2602], ["H", 0.1667, 0.1667, 0.2602], ["H", 0.3333, 0.5, 0.2602], ["H", 0.5, 0.8333, 0.2602], ["H", 0.6667, 0.6667, 0.2602], ["H", 0.6667, 0.1667, 0.2602], ["H", 0.8333, 0.5, 0.2602], ["H", 0.0, 0.8333, 0.2602], ["H", 1.0, 0.3333, 0.2602], ["O", 0.5294, 0.4997, 0.9603], ["Mg", 0.3401, 0.8012, 0.9338], ["O", 0.6337, 0.4617, 0.7364], ["O", 0.9557, 0.802, 0.6962], ["O", 0.3302, 0.6588, 0.6445], ["O", 0.4702, 0.9193, 0.7847], ["O", 0.8481, 0.4747, 0.8224], ["O", 0.6673, 0.8302, 0.9602], ["O", 0.3515, 0.4699, 0.919], ["O", 0.1886, 0.9932, 0.8699], ["O", 0.5407, 0.3931, 0.9103], ["O", 0.1695, 0.1534, 0.9198], ["Nb", 0.0493, 0.2221, 0.8386], ["Mg", 0.5465, 0.5503, 0.8828], ["Nb", 0.8383, 0.8458, 0.9355], ["O", 0.4593, 0.2658, 0.8504], ["O", 0.9751, 0.0435, 0.8516], ["O", 0.2, 0.5079, 0.7489], ["Mg", 0.9945, 0.1607, 0.6744], ["Mg", 0.0045, 0.3674, 0.7378], ["O", 0.8329, 0.5024, 0.9097], ["Mg", 0.451, 0.4483, 0.722], ["O", 0.9854, 0.8693, 0.911], ["Nb", 0.5953, 0.584, 0.7721], ["O", 0.5077, 0.9745, 0.9601], ["O", 0.3617, 0.2179, 0.966], ["Mg", 0.3427, 0.6508, 0.7236], ["Nb", 0.3274, 0.498, 0.6582], ["Mg", 0.2568, 0.5536, 0.8568], ["O", 0.5318, 0.8454, 0.7032], ["Nb", 0.2176, 0.4073, 0.7819], ["O", 0.528, 0.8552, 0.9114], ["Mg", 0.0046, 0.1613, 0.9375], ["O", 0.5087, 0.168, 0.7491], ["O", 0.818, 0.9902, 0.9173], ["O", 0.2485, 0.5144, 0.8129], ["O", 0.1666, 0.1715, 0.6939], ["O", 0.2304, 0.618, 0.9072], ["O", 0.9657, 0.3153, 0.6963], ["Nb", 0.6709, 0.8302, 0.7241], ["O", 0.6366, 0.2045, 0.8094], ["O", 0.4886, 0.9593, 0.648], ["O", 0.7193, 0.3226, 0.8646], ["O", 0.6826, 0.6729, 0.9159], ["Mg", 0.6505, 0.4904, 0.6672], ["O", 0.6801, 0.5424, 0.8554], ["O", 0.3342, 0.4968, 0.6968], ["O", 0.6873, 0.8436, 0.6459], ["O", 0.0167, 0.3017, 0.7776], ["O", 0.686, 0.3478, 0.6464], ["Mg", 0.191, 0.816, 0.8631], ["Mg", 0.698, 0.1397, 0.8457], ["O", 0.8291, 0.1574, 0.9602], ["Mg", 0.5456, 0.205, 0.889], ["O", 0.1961, 0.8928, 0.9556], ["O", 0.1831, 0.8193, 0.645], ["Mg", 0.8622, 0.3287, 0.7965], ["Nb", 0.8483, 0.8227, 0.6696], ["O", 0.3824, 0.1391, 0.9155], ["O", 0.6073, 0.4446, 0.7958], ["O", 0.8237, 0.1671, 0.6494], ["Nb", 0.3161, 0.8481, 0.6721], ["Nb", 0.8446, 0.349, 0.672], ["O", 0.5805, 0.6882, 0.7995], ["Mg", 0.6611, 0.9812, 0.6694], ["O", 0.9762, 0.4698, 0.6453], ["Nb", 0.7033, 0.5083, 0.9346], ["O", 0.2413, 0.7065, 0.6975], ["Mg", 0.9829, 0.892, 0.8682], ["Mg", 0.6165, 0.8769, 0.795], ["O", 0.3213, 0.9956, 0.6944], ["Mg", 0.5064, 0.6539, 0.9399], ["Nb", 0.2044, 0.9779, 0.9167], ["O", 0.1819, 0.3231, 0.96], ["O", 0.4687, 0.6593, 0.8685], ["Nb", 0.6678, 0.3089, 0.7287], ["O", 0.3236, 0.7689, 0.848], ["O", 0.9837, 0.9946, 0.6475], ["O", 0.3403, 0.6549, 0.9595], ["O", 0.1828, 0.2331, 0.8107], ["O", 0.4858, 0.4929, 0.6441], ["O", 0.6387, 0.9314, 0.8362], ["Nb", 0.1722, 0.4774, 0.9324], ["O", 0.7024, 0.9348, 0.756], ["O", 0.7603, 0.7207, 0.7525], ["Nb", 0.3149, 0.1577, 0.6823], ["O", 0.3219, 0.1577, 0.6432], ["O", 0.2614, 0.8594, 0.903], ["O", 0.9663, 0.9826, 0.9624], ["O", 0.7105, 0.3769, 0.9605], ["O", 0.6835, 0.6728, 0.6936], ["O", 0.8184, 0.3468, 0.7525], ["Nb", 0.4987, 0.8481, 0.8644], ["Nb", 0.6598, 0.016, 0.9341], ["O", 0.6834, 0.1737, 0.9169], ["O", 0.387, 0.4195, 0.7648], ["O", 0.9821, 0.7179, 0.8604], ["O", 0.1726, 0.3447, 0.8643], ["O", 0.1665, 0.3364, 0.645], ["O", 0.4742, 0.3253, 0.6934], ["O", 0.677, 0.2017, 0.698], ["O", 0.0577, 0.5185, 0.8623], ["O", 0.0148, 0.3269, 0.9166], ["O", 0.5101, 0.6471, 0.7391], ["Mg", 0.2692, 0.1342, 0.8371], ["O", 0.0322, 0.49, 0.959], ["Nb", 0.3474, 0.2973, 0.9328], ["Nb", 0.6291, 0.3882, 0.8329], ["Nb", 0.4749, 0.0825, 0.7868], ["O", 0.5278, 0.0338, 0.8704], ["O", 0.8269, 0.679, 0.9599], ["O", 0.8043, 0.4699, 0.6971], ["Nb", 0.9001, 0.521, 0.8621], ["Mg", 0.8561, 0.3413, 0.9359], ["O", 0.3184, 0.052, 0.8051], ["Mg", 0.8112, 0.6378, 0.7194], ["O", 0.8889, 0.2368, 0.831], ["O", 0.8083, 0.6634, 0.6446], ["O", 0.8142, 0.961, 0.6952]]}, "structure_after_r2scan": {"lattice_angstrom": [[9.567, 5.524, 0.0], [-9.567, 5.524, 0.0], [0.0, 0.0, 46.309]], "sites_fractional": [["Ga", 0.9967, 0.4973, 0.6066], ["Ga", 0.1673, 0.8322, 0.6064], ["Ga", 0.9956, 0.9974, 0.6075], ["Ga", 0.1595, 0.3274, 0.6039], ["Ga", 0.3329, 0.6699, 0.6036], ["Ga", 0.3328, 0.1652, 0.6047], ["Ga", 0.5014, 0.4988, 0.603], ["Ga", 0.6663, 0.8319, 0.6068], ["Ga", 0.4984, 0.9965, 0.6074], ["Ga", 0.6685, 0.3319, 0.6069], ["Ga", 0.8317, 0.6648, 0.6047], ["Ga", 0.8299, 0.164, 0.6085], ["N", 0.1629, 0.6636, 0.5921], ["N", 0.3337, 0.9985, 0.5923], ["N", 0.1635, 0.1627, 0.5923], ["N", 0.3302, 0.4976, 0.592], ["N", 0.5005, 0.833, 0.5917], ["N", 0.5012, 0.3313, 0.5918], ["N", 0.6654, 0.6664, 0.591], ["N", 0.8327, 0.0012, 0.5924], ["N", 0.6644, 0.1634, 0.5932], ["N", 0.8331, 0.4993, 0.5917], ["N", 0.0013, 0.8337, 0.5929], ["N", 0.9947, 0.3298, 0.5923], ["Ga", 0.1653, 0.666, 0.5499], ["Ga", 0.334, 0.9994, 0.5501], ["Ga", 0.1656, 0.1653, 0.5499], ["Ga", 0.3328, 0.4998, 0.5495], ["Ga", 0.5012, 0.8343, 0.5499], ["Ga", 0.5009, 0.3327, 0.5497], ["Ga", 0.667, 0.6678, 0.5494], ["Ga", 0.8334, 0.0008, 0.5506], ["Ga", 0.6666, 0.1659, 0.5508], ["Ga", 0.8333, 0.4998, 0.5499], ["Ga", 0.0006, 0.834, 0.5504], ["Ga", 0.998, 0.3324, 0.5501], ["N", 0.0, 0.5, 0.536], ["N", 0.1667, 0.8333, 0.536], ["N", 0.0, 0.0, 0.536], ["N", 0.1667, 0.3333, 0.536], ["N", 0.3333, 0.6667, 0.536], ["N", 0.3333, 0.1667, 0.536], ["N", 0.5, 0.5, 0.536], ["N", 0.6667, 0.8333, 0.536], ["N", 0.5, 0.0, 0.536], ["N", 0.6667, 0.3333, 0.536], ["N", 0.8333, 0.6667, 0.536], ["N", 0.8333, 0.1667, 0.536], ["Ga", 0.0, 0.5, 0.4937], ["Ga", 0.1667, 0.8333, 0.4937], ["Ga", 0.0, 0.0, 0.4937], ["Ga", 0.1667, 0.3333, 0.4937], ["Ga", 0.3333, 0.6667, 0.4937], ["Ga", 0.3333, 0.1667, 0.4937], ["Ga", 0.5, 0.5, 0.4937], ["Ga", 0.6667, 0.8333, 0.4937], ["Ga", 0.5, 0.0, 0.4937], ["Ga", 0.6667, 0.3333, 0.4937], ["Ga", 0.8333, 0.6667, 0.4937], ["Ga", 0.8333, 0.1667, 0.4937], ["N", 0.1667, 0.6667, 0.4799], ["N", 0.3333, 1.0, 0.4799], ["N", 0.1667, 0.1667, 0.4799], ["N", 0.3333, 0.5, 0.4799], ["N", 0.5, 0.8333, 0.4799], ["N", 0.5, 0.3333, 0.4799], ["N", 0.6667, 0.6667, 0.4799], ["N", 0.8333, 1.0, 0.4799], ["N", 0.6667, 0.1667, 0.4799], ["N", 0.8333, 0.5, 0.4799], ["N", 0.0, 0.8333, 0.4799], ["N", 1.0, 0.3333, 0.4799], ["Ga", 0.1667, 0.6667, 0.4376], ["Ga", 0.3333, 1.0, 0.4376], ["Ga", 0.1667, 0.1667, 0.4376], ["Ga", 0.3333, 0.5, 0.4376], ["Ga", 0.5, 0.8333, 0.4376], ["Ga", 0.5, 0.3333, 0.4376], ["Ga", 0.6667, 0.6667, 0.4376], ["Ga", 0.8333, 1.0, 0.4376], ["Ga", 0.6667, 0.1667, 0.4376], ["Ga", 0.8333, 0.5, 0.4376], ["Ga", 0.0, 0.8333, 0.4376], ["Ga", 1.0, 0.3333, 0.4376], ["N", 0.0, 0.5, 0.4238], ["N", 0.1667, 0.8333, 0.4238], ["N", 0.0, 0.0, 0.4238], ["N", 0.1667, 0.3333, 0.4238], ["N", 0.3333, 0.6667, 0.4238], ["N", 0.3333, 0.1667, 0.4238], ["N", 0.5, 0.5, 0.4238], ["N", 0.6667, 0.8333, 0.4238], ["N", 0.5, 0.0, 0.4238], ["N", 0.6667, 0.3333, 0.4238], ["N", 0.8333, 0.6667, 0.4238], ["N", 0.8333, 0.1667, 0.4238], ["Ga", 0.0, 0.5, 0.3815], ["Ga", 0.1667, 0.8333, 0.3815], ["Ga", 0.0, 0.0, 0.3815], ["Ga", 0.1667, 0.3333, 0.3815], ["Ga", 0.3333, 0.6667, 0.3815], ["Ga", 0.3333, 0.1667, 0.3815], ["Ga", 0.5, 0.5, 0.3815], ["Ga", 0.6667, 0.8333, 0.3815], ["Ga", 0.5, 0.0, 0.3815], ["Ga", 0.6667, 0.3333, 0.3815], ["Ga", 0.8333, 0.6667, 0.3815], ["Ga", 0.8333, 0.1667, 0.3815], ["N", 0.1667, 0.6667, 0.3677], ["N", 0.3333, 1.0, 0.3677], ["N", 0.1667, 0.1667, 0.3677], ["N", 0.3333, 0.5, 0.3677], ["N", 0.5, 0.8333, 0.3677], ["N", 0.5, 0.3333, 0.3677], ["N", 0.6667, 0.6667, 0.3677], ["N", 0.8333, 1.0, 0.3677], ["N", 0.6667, 0.1667, 0.3677], ["N", 0.8333, 0.5, 0.3677], ["N", 0.0, 0.8333, 0.3677], ["N", 1.0, 0.3333, 0.3677], ["H", 0.3333, 1.0, 0.3457], ["H", 0.1667, 0.1667, 0.3457], ["H", 0.3333, 0.5, 0.3457], ["H", 0.5, 0.8333, 0.3457], ["H", 0.6667, 0.6667, 0.3457], ["H", 0.6667, 0.1667, 0.3457], ["H", 0.8333, 0.5, 0.3457], ["H", 0.0, 0.8333, 0.3457], ["H", 1.0, 0.3333, 0.3457], ["Ga", 0.0061, 0.5033, 0.9988], ["Ga", 0.1698, 0.8433, 0.9946], ["Ga", 0.9967, 0.9994, 0.0013], ["Ga", 0.169, 0.3324, 0.9999], ["Ga", 0.3328, 0.6664, 0.9997], ["Ga", 0.3361, 0.1707, 0.0034], ["Ga", 0.5023, 0.4996, 0.9999], ["Ga", 0.6654, 0.8346, 0.0007], ["Ga", 0.4998, 0.0, 0.0009], ["Ga", 0.6698, 0.3384, 0.0005], ["Ga", 0.8346, 0.6696, 0.0003], ["Ga", 0.8333, 0.1673, 0.0002], ["N", 0.1688, 0.6746, 0.0121], ["N", 0.334, 0.0014, 0.0134], ["N", 0.1641, 0.1647, 0.0145], ["N", 0.335, 0.4999, 0.0136], ["N", 0.4988, 0.8326, 0.0143], ["N", 0.5059, 0.3377, 0.0152], ["N", 0.6678, 0.6686, 0.014], ["N", 0.831, 0.0008, 0.0146], ["N", 0.667, 0.1699, 0.0134], ["N", 0.8392, 0.5046, 0.0132], ["N", 0.003, 0.8348, 0.0127], ["N", 0.0019, 0.3341, 0.0135], ["Ga", 0.1669, 0.6686, 0.0548], ["Ga", 0.3325, 0.9987, 0.0557], ["Ga", 0.1657, 0.1667, 0.0565], ["Ga", 0.3336, 0.5001, 0.0558], ["Ga", 0.4997, 0.8327, 0.0561], ["Ga", 0.5016, 0.3347, 0.0567], ["Ga", 0.6667, 0.6669, 0.056], ["Ga", 0.8327, 0.0001, 0.0564], ["Ga", 0.6667, 0.1672, 0.0559], ["Ga", 0.8347, 0.5009, 0.0557], ["Ga", 0.0014, 0.8333, 0.0554], ["Ga", 0.0004, 0.3336, 0.0557], ["N", 0.0, 0.5, 0.0699], ["N", 0.1667, 0.8333, 0.0699], ["N", 0.0, 0.0, 0.0699], ["N", 0.1667, 0.3333, 0.0699], ["N", 0.3333, 0.6667, 0.0699], ["N", 0.3333, 0.1667, 0.0699], ["N", 0.5, 0.5, 0.0699], ["N", 0.6667, 0.8333, 0.0699], ["N", 0.5, 0.0, 0.0699], ["N", 0.6667, 0.3333, 0.0699], ["N", 0.8333, 0.6667, 0.0699], ["N", 0.8333, 0.1667, 0.0699], ["Ga", 0.0, 0.5, 0.1122], ["Ga", 0.1667, 0.8333, 0.1122], ["Ga", 0.0, 0.0, 0.1122], ["Ga", 0.1667, 0.3333, 0.1122], ["Ga", 0.3333, 0.6667, 0.1122], ["Ga", 0.3333, 0.1667, 0.1122], ["Ga", 0.5, 0.5, 0.1122], ["Ga", 0.6667, 0.8333, 0.1122], ["Ga", 0.5, 0.0, 0.1122], ["Ga", 0.6667, 0.3333, 0.1122], ["Ga", 0.8333, 0.6667, 0.1122], ["Ga", 0.8333, 0.1667, 0.1122], ["N", 0.1667, 0.6667, 0.126], ["N", 0.3333, 1.0, 0.126], ["N", 0.1667, 0.1667, 0.126], ["N", 0.3333, 0.5, 0.126], ["N", 0.5, 0.8333, 0.126], ["N", 0.5, 0.3333, 0.126], ["N", 0.6667, 0.6667, 0.126], ["N", 0.8333, 1.0, 0.126], ["N", 0.6667, 0.1667, 0.126], ["N", 0.8333, 0.5, 0.126], ["N", 0.0, 0.8333, 0.126], ["N", 1.0, 0.3333, 0.126], ["Ga", 0.1667, 0.6667, 0.1683], ["Ga", 0.3333, 1.0, 0.1683], ["Ga", 0.1667, 0.1667, 0.1683], ["Ga", 0.3333, 0.5, 0.1683], ["Ga", 0.5, 0.8333, 0.1683], ["Ga", 0.5, 0.3333, 0.1683], ["Ga", 0.6667, 0.6667, 0.1683], ["Ga", 0.8333, 1.0, 0.1683], ["Ga", 0.6667, 0.1667, 0.1683], ["Ga", 0.8333, 0.5, 0.1683], ["Ga", 0.0, 0.8333, 0.1683], ["Ga", 1.0, 0.3333, 0.1683], ["N", 0.0, 0.5, 0.1821], ["N", 0.1667, 0.8333, 0.1821], ["N", 0.0, 0.0, 0.1821], ["N", 0.1667, 0.3333, 0.1821], ["N", 0.3333, 0.6667, 0.1821], ["N", 0.3333, 0.1667, 0.1821], ["N", 0.5, 0.5, 0.1821], ["N", 0.6667, 0.8333, 0.1821], ["N", 0.5, 0.0, 0.1821], ["N", 0.6667, 0.3333, 0.1821], ["N", 0.8333, 0.6667, 0.1821], ["N", 0.8333, 0.1667, 0.1821], ["Ga", 0.0, 0.5, 0.2243], ["Ga", 0.1667, 0.8333, 0.2243], ["Ga", 0.0, 0.0, 0.2243], ["Ga", 0.1667, 0.3333, 0.2243], ["Ga", 0.3333, 0.6667, 0.2243], ["Ga", 0.3333, 0.1667, 0.2243], ["Ga", 0.5, 0.5, 0.2243], ["Ga", 0.6667, 0.8333, 0.2243], ["Ga", 0.5, 0.0, 0.2243], ["Ga", 0.6667, 0.3333, 0.2243], ["Ga", 0.8333, 0.6667, 0.2243], ["Ga", 0.8333, 0.1667, 0.2243], ["N", 0.1667, 0.6667, 0.2382], ["N", 0.3333, 1.0, 0.2382], ["N", 0.1667, 0.1667, 0.2382], ["N", 0.3333, 0.5, 0.2382], ["N", 0.5, 0.8333, 0.2382], ["N", 0.5, 0.3333, 0.2382], ["N", 0.6667, 0.6667, 0.2382], ["N", 0.8333, 1.0, 0.2382], ["N", 0.6667, 0.1667, 0.2382], ["N", 0.8333, 0.5, 0.2382], ["N", 0.0, 0.8333, 0.2382], ["N", 1.0, 0.3333, 0.2382], ["H", 0.3333, 1.0, 0.2602], ["H", 0.1667, 0.1667, 0.2602], ["H", 0.3333, 0.5, 0.2602], ["H", 0.5, 0.8333, 0.2602], ["H", 0.6667, 0.6667, 0.2602], ["H", 0.6667, 0.1667, 0.2602], ["H", 0.8333, 0.5, 0.2602], ["H", 0.0, 0.8333, 0.2602], ["H", 1.0, 0.3333, 0.2602], ["O", 0.5151, 0.5006, 0.9601], ["Mg", 0.3122, 0.8025, 0.9355], ["O", 0.6443, 0.4811, 0.7383], ["O", 0.9459, 0.8046, 0.6964], ["O", 0.3343, 0.6603, 0.6444], ["O", 0.4417, 0.9245, 0.7828], ["O", 0.8217, 0.4698, 0.8225], ["O", 0.6574, 0.8329, 0.9602], ["O", 0.338, 0.4692, 0.9179], ["O", 0.163, 0.9865, 0.8698], ["O", 0.5221, 0.3873, 0.9108], ["O", 0.1537, 0.1557, 0.9182], ["Nb", 0.0052, 0.2184, 0.8248], ["Mg", 0.5169, 0.5492, 0.8834], ["Nb", 0.8254, 0.8434, 0.9354], ["O", 0.4045, 0.2774, 0.8443], ["O", 0.9952, 0.0522, 0.8384], ["O", 0.17, 0.4841, 0.7471], ["Mg", 0.9945, 0.1591, 0.6748], ["Mg", 0.9746, 0.3455, 0.7407], ["O", 0.8091, 0.5001, 0.9083], ["Mg", 0.4979, 0.5012, 0.7152], ["O", 0.9658, 0.8706, 0.909], ["Nb", 0.5938, 0.6028, 0.7714], ["O", 0.5043, 0.9806, 0.9613], ["O", 0.3496, 0.2143, 0.9655], ["Mg", 0.3159, 0.6279, 0.724], ["Nb", 0.3272, 0.4973, 0.6576], ["Mg", 0.2246, 0.5579, 0.8514], ["O", 0.5313, 0.8703, 0.7003], ["Nb", 0.2257, 0.4216, 0.7813], ["O", 0.509, 0.8525, 0.9127], ["Mg", 0.9906, 0.1604, 0.9372], ["O", 0.4856, 0.1787, 0.7471], ["O", 0.8053, 0.9893, 0.9169], ["O", 0.2695, 0.5473, 0.8089], ["O", 0.172, 0.1729, 0.6931], ["O", 0.2123, 0.6193, 0.9082], ["O", 0.954, 0.3055, 0.6978], ["Nb", 0.6625, 0.8551, 0.7252], ["O", 0.5865, 0.2049, 0.8092], ["O", 0.4945, 0.9668, 0.647], ["O", 0.6782, 0.315, 0.863], ["O", 0.6644, 0.6722, 0.916], ["Mg", 0.6573, 0.4913, 0.6659], ["O", 0.6509, 0.5344, 0.8572], ["O", 0.3344, 0.4962, 0.6962], ["O", 0.6812, 0.8406, 0.6456], ["O", 0.0021, 0.3145, 0.785], ["O", 0.6875, 0.3466, 0.646], ["Mg", 0.1402, 0.7819, 0.8631], ["Mg", 0.6488, 0.1309, 0.8445], ["O", 0.8213, 0.1572, 0.9603], ["Mg", 0.5399, 0.2045, 0.8936], ["O", 0.1903, 0.8756, 0.9549], ["O", 0.1974, 0.8254, 0.6455], ["Mg", 0.8215, 0.3257, 0.7962], ["Nb", 0.8368, 0.8185, 0.6693], ["O", 0.3639, 0.1355, 0.9148], ["O", 0.6051, 0.4716, 0.7969], ["O", 0.825, 0.1681, 0.6492], ["Nb", 0.3292, 0.8537, 0.6732], ["Nb", 0.8433, 0.3495, 0.6727], ["O", 0.5861, 0.7148, 0.7977], ["Mg", 0.6633, 0.9868, 0.6678], ["O", 0.9762, 0.469, 0.646], ["Nb", 0.6852, 0.507, 0.9347], ["O", 0.2435, 0.7082, 0.6975], ["Mg", 0.9568, 0.9044, 0.8653], ["Mg", 0.5922, 0.891, 0.7947], ["O", 0.3249, 0.9995, 0.6946], ["Mg", 0.4922, 0.6578, 0.9396], ["Nb", 0.1866, 0.9771, 0.9114], ["O", 0.1738, 0.3227, 0.9599], ["O", 0.4342, 0.6554, 0.8684], ["Nb", 0.6511, 0.3117, 0.7273], ["O", 0.2934, 0.7716, 0.8463], ["O", 0.9756, 0.9884, 0.6474], ["O", 0.3278, 0.6546, 0.9598], ["O", 0.1778, 0.2508, 0.8028], ["O", 0.4839, 0.4894, 0.6437], ["O", 0.5978, 0.9241, 0.8367], ["Nb", 0.161, 0.4788, 0.9326], ["O", 0.6877, 0.964, 0.7558], ["O", 0.7517, 0.7475, 0.749], ["Nb", 0.3254, 0.1655, 0.6835], ["O", 0.3313, 0.1664, 0.6443], ["O", 0.2407, 0.8527, 0.9009], ["O", 0.9577, 0.9805, 0.9618], ["O", 0.6976, 0.3775, 0.9604], ["O", 0.6692, 0.6547, 0.6914], ["O", 0.7927, 0.3327, 0.7529], ["Nb", 0.4616, 0.8432, 0.8652], ["Nb", 0.6461, 0.0111, 0.9341], ["O", 0.6762, 0.1738, 0.9173], ["O", 0.396, 0.449, 0.7636], ["O", 0.9349, 0.7223, 0.8581], ["O", 0.1018, 0.3482, 0.8513], ["O", 0.1644, 0.3367, 0.6449], ["O", 0.4897, 0.3344, 0.6947], ["O", 0.6695, 0.2061, 0.6976], ["O", 0.0371, 0.5561, 0.8628], ["O", 0.0051, 0.3282, 0.9164], ["O", 0.5042, 0.6707, 0.7374], ["Mg", 0.2152, 0.1247, 0.8323], ["O", 0.0187, 0.4864, 0.9595], ["Nb", 0.3303, 0.2943, 0.9329], ["Nb", 0.5853, 0.3807, 0.8327], ["Nb", 0.4356, 0.0827, 0.7842], ["O", 0.499, 0.031, 0.873], ["O", 0.815, 0.6787, 0.9595], ["O", 0.8031, 0.472, 0.697], ["Nb", 0.8615, 0.5276, 0.861], ["Mg", 0.8453, 0.3389, 0.9365], ["O", 0.2746, 0.0446, 0.8011], ["Mg", 0.809, 0.6477, 0.7199], ["O", 0.8222, 0.1918, 0.8249], ["O", 0.8108, 0.6653, 0.6438], ["O", 0.8095, 0.9616, 0.6955]]}, "definitions": "The barrier for holes is the channel's valence edge less the insulator's, and that for electrons is the insulator's conduction edge less the channel's. By our own rule, the glass's valence edge passes over one filled level for every 20 anions, which in oxides usually puts it 0.2 to 0.7 eV under the highest, and with nitrogen can put it further. Its conduction edge passes over up to as many empty levels that are spread over fewer than ten atoms.", "run_times": ["r²SCAN and HSE06 on the channel's crystal (4 atoms): 11 s on 16 vCPUs (Intel Xeon).", "melt, quench and vibrations of the glass with PET-MAD, 6 runs (110 atoms): 2,274 to 3,875 s each on 4 vCPUs (AMD EPYC).", "r²SCAN relaxation of the glass in the DFT code, 6 runs (110 atoms): 249 to 923 s each on 16 vCPUs (AMD EPYC, Intel Xeon).", "levels of the glass in the DFT code, once with HSE06 and twice with dielectric-dependent PBE0, 6 runs (110 atoms): 264 to 522 s each on 16 vCPUs (AMD EPYC, Intel Xeon).", "melt and quench of the insulator on the channel with PET-MAD, 10 runs (287 atoms): 657 to 1,606 s each on 16 vCPUs (AMD EPYC, Intel Xeon).", "r²SCAN relaxation of the stack in the DFT code, 10 runs (377 atoms): 458 to 777 s each on 16 vCPUs (AMD EPYC, Intel Xeon)."]}